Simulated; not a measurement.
{"formula": "Eu2PI", "space_group": "R-3m", "property": "plasma frequency and Fermi velocity", "method": {"name": "r²SCAN+rVV10", "program": "The DFT code and BoltzTraP2 26.3.1", "known_error": "In our tests on 28 metals, its plasma frequencies missed the measured ones by 13% in the median and were mostly too high, most of all in the magnets Fe and FeSn, at 1.7 and 2.6 times the measured."}, "notes": ["BoltzTraP2 interpolated the bands from 438 irreducible k-points. The sums over the Fermi surface are at 300 K, without spin–orbit coupling. The plasma frequency is Drude's, unscreened. All electrons are taken to have one mean free path λ, which isn't calculated. Correlations that make electrons heavier are left out.", "These are the figures of the magnetic order that is given, and can change much with that order.", "The remaining notes are on the crystal's structure and ground state.", "r²SCAN can make the volume of a compound of divalent Eu 5% too small."], "caution": "Some of these results are doubtful; see the notes after them.", "structure": {"cell": {"a": 4.354, "c": 22.654}, "sites": [["Eu", "6c", 0, 0, 0.2666], ["P", "3a", 0, 0, 0], ["I", "3b", 0, 0, 0.5]], "relaxed_in": "r²SCAN+rVV10", "starting_structure": "a measured one from the Crystallography Open Database"}, "values": {"plasma_frequency_eV": 0.84, "rms_fermi_velocity_1e5_m_per_s": 1.52, "resistivity_times_mean_free_path_1e-16_ohm_m2": 135, "lowest_plasma_frequency_eV": 0.67, "highest_plasma_frequency_eV": 0.92, "resistivity_times_mean_free_path_along_best_axis_1e-16_ohm_m2": 116, "resistivity_times_mean_free_path_along_worst_axis_1e-16_ohm_m2": 202, "spin_polarisation_of_current_percent": 100}, "ground_state": {"method": "r²SCAN+rVV10", "program": "dft", "energy_above_hull_meV_per_atom": 0, "magnetic_order": "ferromagnetic", "kind_of_order_is_decided_in_this_method": false}, "notes_on_the_results": {"notes": ["The plasma frequency is 0.92 eV in the ab plane and 0.67 along c, with a root mean square of 0.84.", "The resistivity times λ is 116 × 10⁻¹⁶ Ω m² in the ab plane and 202 along c, with a harmonic mean of 135.", "The mean plasma frequency is 0.84 eV for the majority spin and 0.02 eV for the minority spin, which add in squares. In these sums the two spins have 0.37 and 0.00 states per eV and atom. With one relaxation time, the current's spin polarisation is 100%, in favour of the majority spin.", "r²SCAN+rVV10 puts europium's filled 4f states too high, so the real crystal may be a semiconductor, with no Fermi surface.", "The remaining notes are on the crystal's structure and ground state.", "Its volume ends 6% smaller than in the measured structure from which it began, which is beyond the usual error.", "The magnetic order is undecided, since the lowest states are too close to rank with confidence.", "r²SCAN puts europium's filled 4f states too high, which often closes a gap, and then makes its magnetic order unreliable. In that functional the crystal's electrons nearly fill whole bands, so the real one may well be a semiconductor.", "Spin–orbit coupling takes the ground state's density of states at the Fermi level from 0.41 to 0.97 per eV per atom. So large a change may come from a sharp peak, and is then unreliable.", "r²SCAN+rVV10 can choose the wrong magnetic order in a metal."]}, "run_times": {"this_property": ["r²SCAN+rVV10 single point with band energies, 5 runs (4 atoms, 2,048 k-points, spin-polarised): from 15 s (bands at 169 k-points) to 25 s (bands at 320 k-points) on 16 vCPUs (AMD EPYC), summing to 1.8 min.", "BoltzTraP2, band interpolation and Boltzmann transport, 3 runs (4 atoms, 16 bands): from 11 s (66 irreducible k-points) to 13 s (438 irreducible k-points) on 4 vCPUs (AMD EPYC), summing to 36 s.", "Together these used 30 vCPU-minutes."]}}